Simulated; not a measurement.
{"formula": "MgZr2O5", "space_group": "Cmcm", "property": "electronic permittivity and Born charges", "method": {"name": "HSE06 perturbation theory, with the ions held, on the structure from r²SCAN", "program": "dft", "known_error": "In our tests of HSE06 on 19 crystals without moments, the electronic permittivity was typically 2% from the measured one, and at worst 35% too low."}, "notes": ["The indices and the reflectance, at normal incidence, hold well below the gap and above the vibrations, and the polarisability is by Clausius and Mossotti's relation. A single permittivity is a mean over directions, and the single index and the reflectance follow from the mean electronic permittivity. The principal indices are listed lowest first, and the birefringence is their spread.", "Tensors have x along a and y in the plane of a and b, and a Born tensor is that of the atom at its site's listed position, with a row for each direction of the field. An element's sites are numbered in the structure's order.", "The structure's stability wasn't tested in HSE06.", "The remaining notes are on the crystal's structure and ground state.", "The gap in r²SCAN is typically 20 to 30% too narrow, by our tests."], "values": {"electronic_permittivity": 3.51, "refractive_index": 1.87, "principal_refractive_indices": [1.841, 1.868, 1.913], "birefringence": 0.072, "reflectance_below_the_gap": 0.092, "electronic_polarisability_Å3_per_formula_unit": 11.7, "electronic_permittivity_tensor": [[3.49, 0, 0], [0, 3.66, 0], [0, 0, 3.39]], "born_charges_e": [{"site": "Mg", "mean": 2.19, "tensor": [[1.89, 0, 0], [0, 2.23, 0], [0, 0, 2.47]]}, {"site": "Zr", "mean": 4.86, "tensor": [[4.97, 0, 0], [0, 5.16, 0.34], [0, 0.67, 4.46]]}, {"site": "O1", "mean": -2.43, "tensor": [[-1.87, 0, 0], [0, -1.73, 0], [0, 0, -3.7]]}, {"site": "O2", "mean": -2.2, "tensor": [[-1.03, 0, 0], [0, -3.34, 0.24], [0, 0.18, -2.23]]}, {"site": "O3", "mean": -2.54, "tensor": [[-3.94, 0, 0], [0, -2.07, -0.43], [0, -0.24, -1.62]]}]}, "structure": {"cell": {"a": 3.975, "b": 10.375, "c": 10.458}, "sites": [["Mg", "4c", 0, 0.185, 0.25], ["Zr", "8f", 0, 0.1369, 0.5691], ["O", "4c", 0, 0.769, 0.25], ["O", "8f", 0, 0.0486, 0.1138], ["O", "8f", 0, 0.3048, 0.069]], "relaxed_in": "r²SCAN", "starting_structure": "a calculated one from the Open Quantum Materials Database"}, "ground_state": {"method": "r²SCAN", "program": "dft", "energy_above_hull_meV_per_atom": 54, "magnetic_order": "none"}, "run_times": {"this_property": ["HSE06 single point (16 atoms, 12 k-points): 8 s on 16 vCPUs (AMD EPYC).", "HSE06 DFPT permittivity and Born charges with their ground state (16 atoms, 12 k-points): 3.4 min on 16 vCPUs (AMD EPYC).", "Together these used 56 vCPU-minutes."]}}